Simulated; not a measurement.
{"formula": "Ba12Pt2Au5", "space_group": "C2/m", "property": "electric field gradients and quadrupole couplings", "method": {"name": "r²SCAN", "program": "dft", "known_error": "These runs use the DFT code's usual PAW data, as the ground state did."}, "notes": ["The gradients are for atoms at rest. Vzz is the tensor's principal value of largest size. A coupling is the size of eQVzz/h, for the isotope's tabulated quadrupole moment Q (Stone, IAEA, INDC(NDS)-0833, 2021). A site's number counts its element's sites in the structure's order.", "Spin–orbit coupling is left out, which can move the gradients at and beside Pt and Au. In our tests it moved some heavy elements' by next to nothing, and Bi's in Bi₂Se₃ by over half.", "We haven't compared a gradient at Pt with measurement, so the known error doesn't cover it.", "The gradients are those of the magnetic state, whose order, uneven filling of the orbitals or slight distortion can give a site a gradient or an asymmetry that the structure's symmetry forbids. Where it makes a site's atoms differ, the largest is given. An NQR line leaves out the hyperfine field of that order, which would split it."], "caution": "Some of these results are doubtful; see the notes after them.", "structure": {"cell": {"a": 16.97, "b": 9.015, "c": 11.574, "beta": 107.44}, "sites": [["Ba", "4i", 0.0516, 0, 0.8356], ["Ba", "4i", 0.4667, 0, 0.1667], ["Ba", "8j", 0.1333, 0.2459, 0.515], ["Ba", "8j", 0.184, 0.2546, 0.1464], ["Pt", "4g", 0, 0.2465, 0], ["Au", "2c", 0, 0, 0.5], ["Au", "4i", 0.2583, 0, 0.0144], ["Au", "4i", 0.2954, 0, 0.6316]], "relaxed_in": "r²SCAN", "starting_structure": "a calculated one from the Alexandria database"}, "values": {"sites": {"Ba1": {"Vzz_1e21_V_per_m2": -5.65, "asymmetry": 0.06, "isotope": "137Ba", "quadrupole_coupling_size_MHz": 32.3, "highest_NQR_line_MHz": 16.1}, "Ba2": {"Vzz_1e21_V_per_m2": -1.99, "asymmetry": 0.35, "isotope": "137Ba", "quadrupole_coupling_size_MHz": 11.4, "highest_NQR_line_MHz": 5.8}, "Ba3": {"Vzz_1e21_V_per_m2": -6.36, "asymmetry": 0.35, "isotope": "137Ba", "quadrupole_coupling_size_MHz": 36.3, "highest_NQR_line_MHz": 18.5}, "Ba4": {"Vzz_1e21_V_per_m2": -3.88, "asymmetry": 0.97, "isotope": "137Ba", "quadrupole_coupling_size_MHz": 22.1, "highest_NQR_line_MHz": 12.7}, "Pt": {"Vzz_1e21_V_per_m2": 5.0, "asymmetry": 0.26}, "Au1": {"Vzz_1e21_V_per_m2": -31.6, "asymmetry": 0.28, "Vzz_axis": "at 88° to its shortest bond (to Ba)", "isotope": "197Au", "quadrupole_coupling_size_MHz": 418, "highest_NQR_line_MHz": 212}, "Au2": {"Vzz_1e21_V_per_m2": -11.3, "asymmetry": 0.48, "Vzz_axis": "at 87° to its shortest bond (to Ba)", "isotope": "197Au", "quadrupole_coupling_size_MHz": 150, "highest_NQR_line_MHz": 77.9}, "Au3": {"Vzz_1e21_V_per_m2": -11.5, "asymmetry": 0.2, "Vzz_axis": "at 83° to its shortest bond (to Ba)", "isotope": "197Au", "quadrupole_coupling_size_MHz": 153, "highest_NQR_line_MHz": 76.8}}}, "ground_state": {"method": "r²SCAN", "program": "dft", "energy_above_hull_meV_per_atom": 45, "magnetic_order": "ferromagnetic", "kind_of_order_is_decided_in_this_method": false}, "notes_on_the_results": {"notes": ["The gradient at Pt is what is left of large parts that cancel.", "The gradient at Au1, Au2 and Au3 is less sure than the known error says. Those of linear gold(I) were 11 to 38% too small, and those of square-planar gold(III) up to 1.9 mm/s off, most of all where the measured one is near zero.", "At Ba1, Ba2, Ba3, Ba4 and Pt, a coarser mesh of k-points may change the gradient by up to a quarter, or by 0.04 × 10²¹ V/m² where it is small.", "Where the asymmetry is near 1, Vzz's sign and axis say little.", "The remaining notes are on the crystal's structure and ground state.", "The magnetic order is undecided, since no order with opposed spins was tried. DFT often gives a metal weak moments that the real one lacks, so this one's may not be real."]}, "run_times": {"this_property": ["r²SCAN single point with electric field gradients (19 atoms, 245 k-points, spin-polarised): 8.3 min on 16 vCPUs (Intel Xeon).", "r²SCAN single point with electric field gradients on a coarser k-mesh as a check (19 atoms, 120 k-points, spin-polarised): 7.4 min on 16 vCPUs (Intel Xeon).", "Together these used 4.2 vCPU-hours."]}}